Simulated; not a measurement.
{"formula": "Cs2NaFeCl6", "space_group": "Fm-3m", "property": "the electronic and static permittivities, Born charges and optical vibrations at Γ", "method": {"name": "the dielectric response, starting from the crystal as relaxed in r²SCAN+D3", "program": "our DFT code", "run_in": "r²SCAN+D3, with HSE06's ε∞", "as_run": ["Our DFT code calculated the vibrations at Γ and the Born charges in r²SCAN+D3, from the forces and the Berry phases with atoms moved, for the relaxed crystal, in its magnetic order and averaged over that order's domains. Perturbation theory here doesn't take that functional with spin, so the electronic permittivity is HSE06's, on the same structure. In our tests HSE06's electronic permittivity was 5% below the measured one in MnO, and 7 to 25% below PBEsol+U's in four oxides."], "by_quantity": ["birefringence: HSE06, on the structure from r²SCAN+D3, of the electrons alone, at long wavelengths; in size", "electronic permittivity: HSE06, on the structure from r²SCAN+D3", "refractive index: HSE06, on the structure from r²SCAN+D3, of the electrons alone, at long wavelengths"], "in_general": "Perturbation theory gives the electronic permittivity and, except in most magnets, the Born charges. Where it can't take the ground state's functional, another stands in. Harmonic vibrations give the ions' part. Against measurements, r²SCAN's electronic permittivity was typically 5% off (HSE06's 2%), at worst 31% high or 66% low, and the top frequency 3%. Across 120 crystals, r²SCAN's static permittivity was typically 4% off below 20, and 21% above. Our DFT code gives the electrons' response and force constants. A repeat uses VASP. Our own scripts take slopes where runs give only forces or Berry phases, impose symmetry and sum rules, find the modes, and apply Gonze and Lee's formulas."}, "notes": ["Our DFT code calculated the vibrations at Γ and the Born charges in r²SCAN+D3, from the forces and the Berry phases with atoms moved, for the relaxed crystal, in its magnetic order and averaged over that order's domains. Perturbation theory here doesn't take that functional with spin, so the electronic permittivity is HSE06's, on the same structure. In our tests HSE06's electronic permittivity was 5% below the measured one in MnO, and 7 to 25% below PBEsol+U's in four oxides."], "values": {"electronic_permittivity": "3.01 (in HSE06, on the structure from r²SCAN+D3)", "static_permittivity": 7.4, "refractive_index": "1.734 (in HSE06, on the structure from r²SCAN+D3)", "birefringence": "0 (in HSE06, on the structure from r²SCAN+D3)", "lowest_optical_vibration_at_Γ_in_cm⁻¹": "55 (in r²SCAN+D3)", "highest_vibration_at_Γ_without_the_longitudinal_shift_in_cm⁻¹": "293 (in r²SCAN+D3)", "highest_vibration_at_Γ_with_the_longitudinal_shift_in_cm⁻¹": 300}, "structure": {"cell": {"a": 10.284}, "sites": [["Cs", "8c", 0.25, 0.25, 0.25], ["Na", "4a", 0, 0, 0], ["Fe", "4b", 0.5, 0.5, 0.5], ["Cl", "24e", 0.267, 0, 0]], "relaxed_in": "r²SCAN+D3", "starting_structure": "a measured one from the Crystallography Open Database"}, "notes_on_the_results": {"notes": ["Electronic permittivity ε∞, with the ions held: 3.01. Well below the gap and above the vibrations, the mean gives a refractive index of 1.734.", "Born charges in e, as means over directions: Cs +1.32, Na +1.45, Fe +3.28, Cl −1.23 (principal values −2.02, −0.83 and −0.83).", "Static permittivity, with the ions free and the cell held: 7.40. Of the 4.39 that the ions add to the mean, 2.36 comes from the vibration at 136 cm⁻¹ (kinetic energy 45% Na and 44% Cl), 1.03 from that at 73 cm⁻¹ (51% Cs, 30% Cl and 13% Fe) and 0.99 from that at 252 cm⁻¹ (66% Cl and 34% Fe). The polar vibrations' mean frequency, weighted by what each adds and taken over inverse squares, is 114 cm⁻¹.", "Optical vibrations at Γ, without the longitudinal shift, in cm⁻¹: 55 (×3), 61 (×3), 73* (×3), 113 (×3), 136* (×3), 163 (×3), 179 (×2), 197* (×3), 252* (×3), 293. Those marked * are infrared-active. The lowest one's kinetic energy is 99% Cs, and the highest one's 100% Cl. With the field that a long polar wave brings, the highest frequency in any direction is 300 cm⁻¹, and that vibration's kinetic energy is 57% Cl and 38% Fe.", "For comparison, the crystal was relaxed again and calculated wholly in PBEsol, with a U of 3.5 eV on Fe, without dispersion forces. Its volume there is 0.2% smaller. That gives a mean electronic permittivity of 3.40 and a static one of 8.59, with the lowest vibration at 47 cm⁻¹."]}, "run_times": {"this_calculation": ["Our DFT code, r²SCAN+D3 finite-difference Γ-point phonons with their ground state (20 atoms, 36 k-points, spin-polarised): 11 min on 16 vCPUs (Intel Xeon).", "Our DFT code, r²SCAN+D3 single point with Berry-phase polarisation, 5 runs (20 atoms, 48 k-points, spin-polarised): 2.0 to 3.3 min each on 4 vCPUs (AMD EPYC), summing to 15 min.", "Our DFT code, r²SCAN+D3 single point with Berry-phase polarisation, 8 runs (20 atoms, 48 k-points, spin-polarised): 65 s to 3.2 min each on 16 vCPUs, summing to 15 min.", "Our DFT code, HSE06 single point (20 atoms, 8 k-points, spin-polarised): 30 s on 16 vCPUs (Intel Xeon).", "Our DFT code, HSE06 DFPT permittivity and Born charges with their ground state (20 atoms, 8 k-points, spin-polarised): 12 min on 32 vCPUs (Intel Xeon).", "Our DFT code, PBEsol+U single point, 2 runs (20 atoms, spin-polarised): 16 s (72 k-points) and 26 s (36 k-points) on 4 vCPUs (AMD EPYC).", "Our DFT code, PBEsol+U relaxation (20 atoms, 36 k-points, spin-polarised, 4 steps): 10 s on 16 vCPUs (Intel Xeon).", "Our DFT code, PBEsol+U single point with band energies, 2 runs (20 atoms, 72 k-points, spin-polarised): 13 s (bands at 34 k-points) and 57 s (bands at 29 k-points) on 16 vCPUs (Intel Xeon).", "Our DFT code, PBEsol+U DFPT Γ-point phonons, permittivity and Born charges with their ground state (20 atoms, 36 k-points, 144-point k-mesh for the field's response in a reduced basis, spin-polarised): 8.7 min on 16 vCPUs (AMD EPYC).", "Together these used 17 vCPU-hours."]}}